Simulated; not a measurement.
{"formula": "La2AgZn3In4", "space_group": "P-4m2", "property": "relaxed structure and formation energy", "method": {"name": "r²SCAN", "program": "dft", "known_error": "On alloys and other crystals with few anions or none in our tests, it missed measured formation enthalpies by 0.05 eV per atom and volumes by 1.5% on average. Its competing phases and elements may have used any of our builds. Put on one zero, their energies agreed within 0.13 meV per atom in nine of ten, but about one magnetic run in fifty ended in another state."}, "notes": ["A learned potential took the relaxation's first steps, and DFT finished it. No distortion of lower symmetry was looked for, except any that an order of spins or orbitals brings, so the crystal may be unstable against one.", "The hull is built from a list of measured and predicted phases of these elements, in the same method. Most of those were relaxed by a learned potential and then loosely by DFT, which in a few left the potential's cell as it was.", "In our tests the cohesive energies of 22 transition metals missed by 0.4 eV per atom on average, and a compound carries its elements' errors in proportion.", "The states at the Fermi level are averaged over about 0.1 eV.", "A label such as Zn1 counts that element's sites, in the structure's order.", "The formation energy is relative to double hcp La, fcc Ag, hcp Zn and tetragonal In.", "Our list of phases has no other structure of this formula, so none was compared."], "values": {"formation_energy_eV_per_atom": -0.461, "energy_above_hull_meV_per_atom": 29, "cohesive_energy_eV_per_atom": 2.94, "band_gap_eV": 0.0, "states_at_fermi_level_per_eV_per_atom": 0.34, "unenhanced_sommerfeld_coefficient_mJ_per_K2_per_mol_of_atoms": 0.8, "density_g_per_cm3": 7.43, "volume_Å3_per_atom": 23.25, "magnetic_order": "none", "dimensions_of_bonding": 3, "is_polar": false, "nearest_neighbours_Å": {"Zn–In": 2.58, "Ag–In": 2.72, "La–Zn": 3.46}, "neighbours": {"La": "6 Zn (4 at 3.46 and 2 at 3.60 Å), 8 In (4 at 3.46 and 4 at 3.64 Å) and 2 Ag at 3.60 Å", "Ag": "4 In at 2.72 Å, 4 Zn at 3.21 Å and 4 La at 3.60 Å [distorted cuboctahedron]", "Zn1": "4 In at 2.72 Å, 4 Ag at 3.21 Å and 4 La at 3.60 Å [distorted cuboctahedron]", "Zn2": "5 In (1 at 2.58 and 4 at 2.76 Å) and 4 La at 3.46 Å", "In1 and In2": "4 Zn at 2.76 Å, 4 In at 3.21 Å and 4 La at 3.64 Å [distorted cuboctahedron]", "In3": "3 Zn (1 at 2.58 and 2 at 2.72 Å), 2 Ag at 2.72 Å and 4 La at 3.46 Å"}, "lowest_mixture_of_other_formulas": [{"formula": "LaZn2In2", "space_group": "I4/mmm", "share_of_atoms": 0.75, "formation_energy_eV_per_atom": -0.514, "structure_is_by_analogy": true}, {"formula": "La3Ag4In7", "space_group": "C2/m", "share_of_atoms": 0.175, "formation_energy_eV_per_atom": -0.469, "structure_is_from": "Alexandria"}, {"formula": "LaAg4In", "space_group": "F-43m", "share_of_atoms": 0.075, "formation_energy_eV_per_atom": -0.29, "structure_is_from": "Alexandria"}], "energy_above_that_mixture_meV_per_atom": 29}, "structure": {"cell": {"a": 4.54, "c": 11.284}, "sites": [["La", "2g", 0, 0.5, 0.2477], ["Ag", "1a", 0, 0, 0], ["Zn", "1b", 0.5, 0.5, 0], ["Zn", "2g", 0, 0.5, 0.6387], ["In", "1c", 0.5, 0.5, 0.5], ["In", "1d", 0, 0, 0.5], ["In", "2g", 0, 0.5, 0.8675]], "relaxed_in": "r²SCAN", "before_relaxation": {"source": "a calculated one from the Alexandria database", "space_group": "P-4m2", "cell": {"a": 4.577, "c": 11.346}, "sites": [["La", "2g", 0, 0.5, 0.2491], ["Ag", "1a", 0, 0, 0], ["Zn", "1b", 0.5, 0.5, 0], ["Zn", "2g", 0, 0.5, 0.6382], ["In", "1c", 0.5, 0.5, 0.5], ["In", "1d", 0, 0, 0.5], ["In", "2g", 0, 0.5, 0.8667]]}}, "notes_on_the_results": {"notes": ["No lower state came from starting with parallel or opposed spins."]}, "run_times": {"relaxation_and_ground_state": ["The learned potential PET-MAD, first guess at the structure, which DFT may not use (10 atoms): 12 s on 4 vCPUs (AMD EPYC).", "r²SCAN single point, 9 runs: from 13 s (10 atoms, 128 k-points, light settings) to 56 s (20 atoms, 64 k-points, spin-polarised, light settings) on 4 vCPUs (AMD EPYC), summing to 4.3 min.", "r²SCAN single point, 2 runs (20 atoms, 64 k-points, spin-polarised, light settings): 19 to 25 s each on 16 vCPUs (AMD EPYC).", "r²SCAN relaxation, 2 runs (10 atoms, 5 steps): 12 s (196 k-points) and 18 s (384 k-points) on 16 vCPUs (AMD EPYC).", "r²SCAN single point with band energies (10 atoms, 196 k-points, bands at 93 k-points): 14 s on 16 vCPUs (AMD EPYC).", "Together these used 42 vCPU-minutes."]}}